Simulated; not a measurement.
{"formula": "Cs2RbBr3", "space_group": "P-3m1", "property": "spin–orbit splittings at the band edges", "method": {"name": "r²SCAN with spin–orbit coupling", "program": "dft", "known_error": "In our tests on 11 semiconductors with no atom heavier than tellurium, r²SCAN's split-off energies were typically 5% under the measured ones (in Carrier and Wei, arXiv:cond-mat/0403409), while its gaps are usually too narrow, and its spin splittings have had only one test against measurement (Sakano et al., arXiv:1205.3005)."}, "notes": ["The bands, and so the gap, were made self-consistent with spin–orbit coupling, with no atom moved.", "The crystal has an inversion, which with time reversal keeps every level twofold, so no band's spins are split.", "The remaining notes are on the crystal's structure and ground state.", "The gap of a halide in r²SCAN+rVV10 is typically 25 to 35% too narrow, by our tests."], "caution": "Some of these results are doubtful; see the notes after them.", "structure": {"cell": {"a": 5.004, "c": 12.352}, "sites": [["Cs", "2d", "1/3", "2/3", 0.3265], ["Rb", "1a", 0, 0, 0], ["Br", "1b", 0, 0, 0.5], ["Br", "2d", "1/3", "2/3", 0.8473]], "relaxed_in": "r²SCAN+rVV10", "starting_structure": "a calculated one from the Open Quantum Materials Database"}, "values": {"r²SCAN_gap_without_the_coupling_eV": 4.97, "r²SCAN_gap_with_the_coupling_eV": 4.82, "valence_top_at": "Γ", "conduction_bottom_at": "Γ", "valence_spin_splitting_meV": 0, "valence_spin_splitting_coefficient_α_eV_Å": 0, "conduction_spin_splitting_meV": 0, "conduction_spin_splitting_coefficient_α_eV_Å": 0}, "ground_state": {"method": "r²SCAN+rVV10", "program": "dft", "energy_above_hull_meV_per_atom": 32, "magnetic_order": "none"}, "notes_on_the_results": {"notes": ["Without the coupling, the valence edge at Γ has three levels within 12 meV. With it, the second pair of levels there lies 9.3 meV lower than the first, and the third 297 meV lower. The closest fit to one threefold level has a split-off energy of 292 meV. That doesn't count as a value, since without the coupling another level lies only 270 meV beyond them, and may be among those pairs.", "Without the coupling, the conduction edge isn't a threefold level that lies clear of the other bands, so it gets no split-off energy."]}, "run_times": {"this_property": ["r²SCAN single point, 2 runs (6 atoms): 6 s (50 k-points) and 8 s (144 k-points) on 4 vCPUs (AMD EPYC).", "r²SCAN single point with band energies, 2 runs (6 atoms, 50 k-points): 5 s (bands at 3 k-points) and 12 s (bands at 51 k-points) on 4 vCPUs (AMD EPYC).", "r²SCAN+SOC single point with band energies (6 atoms, 50 k-points, with a search for the band edges over many further k-points): 9 s on 16 vCPUs (AMD EPYC).", "Together these used 4.5 vCPU-minutes."]}}